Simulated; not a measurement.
{"formula": "Sb2Se3", "space_group": "Pnma", "property": "electric field gradients and quadrupole couplings", "method": {"name": "r²SCAN+rVV10", "program": "dft", "known_error": "In our tests on 74 crystals, 83 quadrupole couplings of various elements lay typically 10% from the measured ones, and within 25% four times in five, though small ones can be far off."}, "notes": ["The gradients are for atoms at rest. Vzz is the tensor's principal value of largest size. A coupling is the size of eQVzz/h, for the isotope's tabulated quadrupole moment Q (Stone, IAEA, INDC(NDS)-0833, 2021). A site's number counts its element's sites in the structure's order.", "Spin–orbit coupling is left out, which can move the gradients at and beside Sb. In our tests it moved some heavy elements' by next to nothing, and Bi's in Bi₂Se₃ by over half.", "The remaining notes are on the crystal's structure and ground state.", "Without spin–orbit coupling, a narrow gap in r²SCAN+rVV10 of a compound of Sb, Te, Hg or Tl can be too wide as well as too narrow."], "structure": {"cell": {"a": 12.01, "b": 3.989, "c": 11.599}, "sites": [["Sb", "4c", 0.0302, 0.25, 0.1708], ["Sb", "4c", 0.3551, 0.25, 0.9615], ["Se", "4c", 0.053, 0.25, 0.6287], ["Se", "4c", 0.2105, 0.25, 0.306], ["Se", "4c", 0.372, 0.25, 0.5541]], "relaxed_in": "r²SCAN+rVV10", "starting_structure": "a measured one from the Crystallography Open Database"}, "values": {"sites": {"Sb1": {"Vzz_1e21_V_per_m2": -13.9, "asymmetry": 0.37, "Vzz_axis": "at 44° to its shortest bond (to Se)", "isotope": "121Sb", "quadrupole_coupling_size_MHz": 182, "highest_NQR_line_MHz": 53.4}, "Sb2": {"Vzz_1e21_V_per_m2": -17.4, "asymmetry": 0.04, "Vzz_axis": "at 15° to its shortest bond (to Se)", "isotope": "121Sb", "quadrupole_coupling_size_MHz": 228, "highest_NQR_line_MHz": 68.5}, "Se1": {"Vzz_1e21_V_per_m2": 17.6, "asymmetry": 0.75}, "Se2": {"Vzz_1e21_V_per_m2": 8.91, "asymmetry": 0.72}, "Se3": {"Vzz_1e21_V_per_m2": -29.1, "asymmetry": 0.28}}}, "ground_state": {"method": "r²SCAN+rVV10", "program": "dft", "energy_above_hull_meV_per_atom": 0, "magnetic_order": "none"}, "notes_on_the_results": {"notes": ["By Löwdin's projections, Sb1's p orbital along the axis of Vzz holds 0.91 electrons, and the two across it 0.79 each on average; Sb2's p orbital along the axis of Vzz holds 0.91 electrons, and the two across it 0.80 each on average. These counts move charge from anions to cations, so they compare only between sites with like neighbours, and to about 0.03 electron. So small an imbalance says little about the gradient."]}, "run_times": {"this_property": ["r²SCAN+rVV10 single point with electric field gradients (20 atoms, 84 k-points): 10 s on 16 vCPUs (AMD EPYC).", "r²SCAN+rVV10 single point (20 atoms, 84 k-points): 18 s on 16 vCPUs (AMD EPYC).", "Together these used 7.5 vCPU-minutes."]}}